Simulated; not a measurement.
{"formula": "Cs2MgSnBr6", "space_group": "Fm-3m", "property": "effective masses", "method": {"name": "r²SCAN+rVV10 without spin–orbit coupling or phonons, as the bare bands' conductivity masses, averaged over each edge's carriers at 300 K", "program": "The DFT code and BoltzTraP2 26.3.1", "known_error": "In our tests against HSE06 with spin–orbit coupling, r²SCAN's mean masses were 8% off for the electrons of 12 semiconductors and 13% off for the holes of nine, which were mostly too light."}, "notes": ["The distance to the next band is the least at one k-point, among the states within 0.1 eV of the edge.", "Spin–orbit coupling on its heavy atoms can change the masses markedly.", "The remaining notes are on the crystal's structure and ground state.", "The gap of a halide in r²SCAN+rVV10 is typically 25 to 35% too narrow, by our tests."], "structure": {"cell": {"a": 11.13}, "sites": [["Cs", "8c", 0.25, 0.25, 0.25], ["Mg", "4a", 0, 0, 0], ["Sn", "4b", 0.5, 0.5, 0.5], ["Br", "24e", 0.2387, 0, 0]], "relaxed_in": "r²SCAN+rVV10", "starting_structure": "a calculated one from the Alexandria database"}, "values": {"electron_mass_mₑ": 0.36, "electron_density_of_states_mass_mₑ": 0.9, "effective_density_of_conduction_states_at_300_K_per_cm3": 2.1e+19, "conduction_bottom_at": "L", "distance_to_the_next_conduction_band_eV": 1.53, "hole_mass_mₑ": 1.1, "hole_density_of_states_mass_mₑ": 5.8, "effective_density_of_valence_states_at_300_K_per_cm3": 3.5e+20, "valence_top_at": "W", "distance_to_the_next_valence_band_eV": 0.88}, "ground_state": {"method": "r²SCAN+rVV10", "program": "dft", "energy_above_hull_meV_per_atom": 23, "magnetic_order": "none"}, "run_times": {"this_property": ["r²SCAN+rVV10 single point with band energies, 2 runs (10 atoms, 3×3×3 k-mesh): 10 s (bands at 16 k-points) and 11 s (bands at 22 k-points) on 4 vCPUs (Intel Xeon).", "r²SCAN+rVV10 single point with band energies, 4 runs (10 atoms, 3×3×3 k-mesh): from 5 s (bands at 205 k-points) to 16 s (bands at 320 k-points) on 16 vCPUs, summing to 39 s.", "BoltzTraP2, band interpolation and Boltzmann transport (10 atoms, 2 bands, 296 irreducible k-points): 7 s on 4 vCPUs (AMD EPYC).", "Together these used 12 vCPU-minutes."]}}